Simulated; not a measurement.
{"formula": "C12H8Br2MnN4", "space_group": "Pnnm", "property": "altermagnetism and spin splitting", "method": {"name": "r²SCAN+rVV10", "program": "dft", "known_error": "Its classing of a given order agreed with a second analysis for all 137 antiferromagnets in our tests, so it is as sure as the calculated order and structure."}, "notes": ["These values belong to the calculated collinear order, which may well not be the real one, and another order would have others.", "The remaining notes are on the crystal's structure and ground state.", "Without a U, the gap in r²SCAN+rVV10 of a compound with moments on an open d shell can be several times too narrow.", "r²SCAN+rVV10 can choose the wrong magnetic order, or give one to a crystal that really has none."], "values": {"is_altermagnet": false, "largest_spin_moment_within_a_sphere_μB": 4.22, "best_other_order_less_best_altermagnet_meV_per_magnetic_atom": -5.2}, "structure": {"cell": {"a": 7.034, "b": 27.016, "c": 3.757}, "sites": [["Mn", "2a", 0, 0, 0], ["C", "4g", -0.0037, 0.2032, 0], ["C", "4g", 0.0423, 0.1147, 0], ["C", "4g", 0.1221, 0.162, 0], ["C", "4g", 0.3201, 0.1669, 0], ["C", "4g", 0.3371, 0.0783, 0], ["C", "4g", 0.4273, 0.1239, 0], ["N", "4g", 0.1151, 0.7653, 0], ["N", "4g", 0.1474, 0.0737, 0], ["H", "4g", 0.1103, 0.8904, 0], ["H", "4g", 0.3848, 0.2031, 0], ["H", "4g", 0.418, 0.0442, 0], ["H", "4g", 0.4191, 0.8746, 0], ["Br", "4g", 0.2604, 0.4669, 0]], "relaxed_in": "r²SCAN+rVV10", "starting_structure": "a measured one from the Crystallography Open Database"}, "ground_state": {"method": "r²SCAN+rVV10", "program": "dft", "energy_above_hull_meV_per_atom": 280, "magnetic_order": "antiferromagnetic"}, "notes_on_the_results": {"notes": ["In the calculated order, spins are opposed in all of the Mn–Mn pairs at 3.76 Å. The real crystal's pattern can be another.", "It isn't an altermagnet, since a translation takes one spin's atoms to the other's, which makes the two spins' bands the same at every k-point. Of the orders that were searched, the best altermagnet lies 5.2 meV per Mn higher. That compares the best order of each sort on the structure and k-points of the search's rougher runs, and so leaves out what each gains by relaxing.", "The remaining notes are on the crystal's structure and ground state.", "Its volume ends 5% smaller than in the measured structure from which it began. The calculation leaves out thermal and zero-point expansion."]}}